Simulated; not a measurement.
{"formula": "Sc6IrCu5", "space_group": "Cmmm", "property": "electric field gradients and quadrupole couplings", "method": {"name": "r²SCAN", "program": "dft", "known_error": "These runs use's own PAW data, which differ from the ground state's."}, "notes": ["The gradients are for atoms at rest. Vzz is the tensor's principal value of largest size. A coupling is the size of eQVzz/h, for the isotope's tabulated quadrupole moment Q (Stone, IAEA, INDC(NDS)-0833, 2021). A site's number counts its element's sites in the structure's order.", "Spin–orbit coupling is left out, which can move the gradients at and beside Ir. In our tests it moved some heavy elements' by next to nothing, and Bi's in Bi₂Se₃ by over half."], "caution": "Some of these results are doubtful; see the notes after them.", "structure": {"cell": {"a": 4.578, "b": 13.769, "c": 6.438}, "sites": [["Sc", "4k", 0, 0, 0.2471], ["Sc", "8n", 0, 0.3346, 0.2488], ["Ir", "2b", 0.5, 0, 0], ["Cu", "2c", 0.5, 0, 0.5], ["Cu", "4i", 0, 0.1657, 0], ["Cu", "4j", 0, 0.1638, 0.5]], "relaxed_in": "r²SCAN", "starting_structure": "a calculated one from the Alexandria database"}, "values": {"sites": {"Sc1": {"Vzz_1e21_V_per_m2": 1.3, "asymmetry": 0.86, "isotope": "45Sc", "quadrupole_coupling_size_MHz": 6.91, "highest_NQR_line_MHz": 1.36}, "Sc2": {"Vzz_1e21_V_per_m2": -1.12, "asymmetry": 0.21, "isotope": "45Sc", "quadrupole_coupling_size_MHz": 5.97, "highest_NQR_line_MHz": 1.27}, "Ir": {"Vzz_1e21_V_per_m2": 4.63, "asymmetry": 0.77, "Vzz_axis": "along c", "isotope": "191Ir", "quadrupole_coupling_size_MHz": 91.3, "highest_NQR_line_MHz": 50.0}, "Cu1": {"Vzz_1e21_V_per_m2": null}, "Cu2": {"Vzz_1e21_V_per_m2": -0.49, "asymmetry": 0.08, "isotope": "63Cu", "quadrupole_coupling_size_MHz": 2.58, "highest_NQR_line_MHz": 1.29}, "Cu3": {"Vzz_1e21_V_per_m2": null}}}, "ground_state": {"method": "r²SCAN", "program": "dft", "energy_above_hull_meV_per_atom": 3, "magnetic_order": "none"}, "notes_on_the_results": {"notes": ["In 10²¹ V/m², Vzz comes out as +0.27 (asymmetry 0.14) at Cu1 and +0.3 (asymmetry 0.51) at Cu3. That isn't given as a value, since it changes much with the k-points.", "By Löwdin's projections in the DFT code, Ir's d orbitals hold 8.17 electrons, and dxy + dx²−y² − (dxz + dyz)/2 − dz² is −0.01, with z along the axis of Vzz. These counts move charge from anions to cations, so they compare only between sites with like neighbours, and to about 0.03 electron. A positive imbalance makes Vzz more positive, but uneven p orbitals, which aren't counted, often outweigh it.", "The gradient at Ir is less sure than the known error says.", "At Sc1, Sc2 and Cu2, a coarser mesh of k-points may change the gradient by up to a quarter, or by 0.04 × 10²¹ V/m² where it is small.", "Where the asymmetry is near 1, Vzz's sign and axis say little."]}, "run_times": {"this_property": ["r²SCAN single point with electric field gradients (12 atoms, 900 k-points): 4.7 min on 4 vCPUs (Intel Xeon).", "r²SCAN single point with electric field gradients on a coarser k-mesh as a check (12 atoms, 432 k-points): 91 s on 4 vCPUs (Intel Xeon).", "r²SCAN single point (12 atoms, 432 k-points): 55 s on 4 vCPUs (AMD EPYC).", "Together these used 28 vCPU-minutes."]}}